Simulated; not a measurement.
{"material": "amorphous SiO₂/largely crystalline HfO₂ with an oxide layer of La, at 10.9×10¹⁴ cations/cm²", "family": "thinner and thicker dipole layers between amorphous silica and largely crystalline hafnia", "design": {"dopant": "La", "codopant": null, "share": 50, "cations": 12}, "added_cations_1e14_per_cm2": {"La": 10.88}, "method": "Learned potentials made this structure. NEP89 quenched the two films, and PET-MAD relaxed them, and then, with every mass set to 25 u, melted the middle of the stack at 5000 K, held it at 3200 K for 4.5 ps, cooled it to 1400 K in 9 ps and then to 100 K, and relaxed it. r²SCAN at 500 eV (PAW, Γ point, dipole correction) then relaxed it for up to 12 steps, towards 0.12 eV/Å. Atoms tagged 0 stayed where the potentials put them, and those tagged 2 moved as one body. The undoped stacks' and crystalline oxides' values were calculated beforehand in the DFT code, with the same PAW files. A threshold shift is the vacuum step of a blank, which is the same stack with a layer of HfO₂, less this stack's. The blank's layer has as many cations as this one. What HSE06 adds to the blank is taken from a blank with eight. No cell was tested for whether bonds still join the silica to the hafnia.", "check_against_measurements": "At this dose the method failed its check. With La, Al and Y, mean shifts from the blank were 0.37 V off, where predicting no shift gives 0.29, though the three came out in the measured order. From the stack with no layer, which wasn't the check's zero, they were 0.20 V off. The measured values were interpolated or scaled from other doses, and the other elements and quantities are unchecked at this one. Measured with La alone, in other stacks: −55 mV for each 10¹⁴/cm² (Suarez-Segovia et al., IEEE Electron Device Letters), and −0.35 V from a cap of unknown dose (Sato et al., VLSI Symposium 2008).", "limits": "There is no silicon channel, gate metal or fixed charge, and the layer was put at the interface by hand. The potentials have no explicit long-range electrostatics. PET-MAD's energies favour large dipoles more than r²SCAN's do, so it probably exaggerates differences between layers. The slab's free faces can set its gap. The melt's height is fixed by an assumed volume for each oxide, which the added thickness mostly repeats.", "note": "This is one small glass. Its step scatters from glass to glass by 0.6 to 1.2 V, depending on the layer, so only the mean of many is a prediction. A state's shares are as the DFT code divides it among the atoms, and another division would give other shares.", "zero_of_the_shifts": "The blank only adds HfO₂ to HfO₂, which should shift nothing, yet its vacuum step lies 0.41 ± 0.05 V from that of the stack with no layer, for an unknown cause. So the zero of these shifts is unsure by about that much, and those from the blank were mostly more negative than the measured ones.", "threshold_shift_of_all_cells_V": {"mean": -0.911, "standard_error": 0.063, "cells": 128, "mean_from_the_stack_with_no_layer": -0.501}, "r2SCAN": {"vacuum_step_hafnia_less_silica_eV": -1.974, "slab_gap_eV": 3.618, "highest_filled_state_shares": {"O": 0.91, "Si": 0.0, "Hf": 0.01, "La": 0.08}, "lowest_empty_state_shares": {"O": 0.4, "Si": 0.0, "Hf": 0.6, "La": 0.0}, "threshold_shift_V": 0.503, "largest_force_left_eV_per_angstrom": 0.113, "dopants": {"La": {"effective_coordination_number": 5.0, "oxygen_bond_angstrom": 2.42, "share_of_its_oxygens_on_Si": 0.49, "share_of_its_oxygens_on_Hf": 0.37}}, "Si_O_Si_bridges": 40, "oxygens_on_one_Si": 16, "O_O_bonds": 0}, "structure_from_the_learned_potentials": {"cell_angstrom": [10.5, 10.5, 31.0], "elements": "O O O O O Si Si O Si Si Si O Si Si O O O Si O Si Si O O Si Si Si O O O O O Si O O O O O O O O Si O O O Si O O O O O O O O Si O O O Si Si O Si Si Si O Si O Si O O O O O Hf O O O Hf O Hf O O O O O O O Hf O O O Hf Hf O O O O Hf O O O O O O Hf Hf O Hf O Hf O O Hf O O Hf Hf O O Hf O Hf O Hf O Hf O Hf O O Hf O Hf O O Hf O O O O O O O Hf Hf O La La O O O La O La La La La O O O O O O La La O O La O La O La O O O", "tags": "101011000000111100101101001100010011001110100001010111001011010010110110211222221212112212212221212111111112222111222112211211122212121221211211111111111111111111111111111111", "positions_angstrom": [[9.826, 7.964, 11.639], [6.463, 9.793, 5.223], [8.786, 8.079, 14.181], [7.145, 3.904, 5.604], [10.208, 3.512, 14.02], [9.392, 0.755, 9.011], [5.062, 9.721, 6.061], [4.737, 3.018, 6.147], [2.286, 0.317, 6.141], [1.471, 7.931, 7.41], [6.609, 5.971, 8.496], [3.157, 4.156, 7.877], [3.908, 1.91, 12.637], [9.859, 7.396, 13.188], [1.617, 8.151, 9.011], [8.095, 4.779, 15.25], [5.326, 6.929, 8.122], [5.747, 4.28, 6.339], [4.018, 8.034, 10.347], [3.699, 2.698, 7.337], [0.003, 9.389, 11.246], [4.992, 4.631, 11.516], [3.79, 0.089, 5.505], [3.432, 4.772, 11.827], [8.681, 3.822, 6.172], [6.807, 9.943, 8.49], [10.014, 9.967, 9.779], [3.13, 10.399, 9.553], [4.597, 8.189, 5.951], [6.177, 4.528, 7.89], [0.676, 4.201, 8.516], [3.58, 1.438, 9.768], [8.748, 3.639, 7.792], [8.982, 10.395, 5.284], [9.369, 5.817, 13.126], [6.502, 6.358, 10.087], [1.889, 9.407, 6.852], [8.011, 6.479, 7.776], [9.791, 2.156, 9.714], [7.715, 0.701, 9.039], [2.147, 3.988, 9.182], [4.516, 2.015, 8.556], [10.382, 9.736, 18.295], [9.978, 0.842, 7.5], [9.97, 1.032, 5.884], [5.452, 10.163, 7.6], [8.366, 7.775, 5.461], [2.288, 2.441, 9.751], [2.732, 6.909, 7.157], [10.197, 10.478, 12.344], [0.962, 0.732, 5.277], [5.177, 2.145, 13.557], [4.51, 1.689, 11.077], [2.674, 8.892, 10.001], [9.45, 2.54, 5.525], [2.49, 1.681, 7.014], [5.183, 9.117, 17.997], [7.912, 9.303, 5.802], [5.68, 7.794, 10.596], [6.415, 9.02, 9.765], [9.066, 6.73, 6.516], [8.896, 4.415, 13.862], [4.341, 6.862, 6.812], [4.889, 5.607, 5.907], [1.225, 6.068, 17.209], [9.337, 5.275, 5.834], [9.678, 3.701, 9.116], [5.836, 7.822, 12.179], [0.046, 7.358, 6.846], [2.548, 4.936, 10.42], [8.797, 4.475, 10.186], [7.828, 9.237, 7.436], [9.609, 9.492, 24.237], [4.186, 6.06, 22.146], [3.682, 2.457, 22.055], [0.222, 0.742, 23.958], [6.94, 7.741, 25.328], [5.789, 2.491, 25.767], [4.349, 2.49, 24.248], [2.981, 9.483, 25.71], [9.033, 9.528, 21.868], [0.537, 5.992, 25.773], [1.134, 0.963, 20.506], [5.789, 5.995, 25.767], [4.993, 8.315, 15.082], [7.319, 3.169, 17.672], [6.941, 4.242, 25.333], [2.98, 5.986, 25.721], [4.13, 9.482, 21.995], [0.222, 4.24, 23.961], [9.606, 2.492, 24.24], [2.676, 7.784, 21.627], [2.944, 0.74, 23.762], [5.469, 4.24, 23.951], [2.98, 2.482, 25.726], [1.538, 9.46, 21.86], [9.608, 5.992, 24.236], [3.796, 0.558, 19.839], [0.537, 2.489, 25.777], [6.094, 5.856, 18.554], [9.422, 2.496, 22.089], [3.942, 7.627, 19.981], [9.071, 1.056, 19.908], [5.066, 9.469, 19.966], [5.374, 6.201, 20.361], [4.298, 4.449, 20.108], [0.058, 9.415, 20.207], [5.47, 7.738, 23.942], [4.352, 5.988, 24.247], [2.947, 7.728, 23.762], [8.228, 2.495, 25.705], [8.084, 7.599, 21.628], [5.298, 5.323, 15.471], [1.692, 6.025, 21.894], [1.689, 7.737, 25.346], [1.687, 4.237, 25.353], [8.197, 4.242, 23.748], [6.878, 2.7, 21.343], [0.237, 5.972, 20.465], [8.197, 0.746, 23.748], [6.938, 0.742, 25.331], [7.37, 7.605, 16.498], [2.794, 0.614, 21.601], [8.228, 9.492, 25.698], [2.999, 4.355, 21.646], [0.339, 2.419, 18.092], [7.964, 0.94, 21.527], [2.944, 4.229, 23.769], [0.538, 9.489, 25.774], [4.354, 9.488, 24.239], [6.506, 0.311, 20.308], [1.689, 0.738, 25.349], [1.247, 7.754, 20.117], [0.225, 7.742, 23.952], [8.145, 4.166, 21.682], [5.789, 9.492, 25.76], [8.229, 5.995, 25.7], [1.941, 7.526, 17.139], [8.199, 7.739, 23.745], [6.413, 8.088, 20.712], [9.42, 5.966, 22.133], [5.467, 0.742, 23.946], [0.035, 2.571, 19.995], [6.245, 9.196, 16.359], [2.465, 5.069, 16.84], [8.88, 1.17, 17.405], [5.463, 2.501, 19.233], [2.979, 0.63, 12.914], [0.857, 7.62, 13.81], [6.952, 5.772, 21.536], [1.707, 4.734, 14.553], [2.082, 9.862, 15.249], [6.693, 6.729, 14.096], [2.253, 1.332, 16.974], [4.326, 6.584, 17.043], [0.726, 1.325, 13.798], [7.695, 3.757, 12.998], [1.352, 3.97, 20.586], [9.22, 4.326, 20.01], [4.449, 2.241, 17.257], [3.018, 5.893, 12.897], [2.946, 3.298, 12.527], [8.29, 5.396, 17.503], [6.824, 3.494, 11.001], [10.27, 0.611, 15.76], [7.009, 0.477, 16.158], [0.134, 8.74, 15.976], [0.078, 5.987, 16.052], [5.919, 2.993, 15.578], [0.35, 5.669, 18.503], [3.031, 8.751, 13.568], [1.681, 9.092, 11.29], [9.285, 7.569, 20.078], [2.149, 2.587, 15.226]]}, "structure_after_r2SCAN": {"cell_angstrom": [10.5, 10.5, 31.0], "elements": "O O O O O Si Si O Si Si Si O Si Si O O O Si O Si Si O O Si Si Si O O O O O Si O O O O O O O O Si O O O Si O O O O O O O O Si O O O Si Si O Si Si Si O Si O Si O O O O O Hf O O O Hf O Hf O O O O O O O Hf O O O Hf Hf O O O O Hf O O O O O O Hf Hf O Hf O Hf O O Hf O O Hf Hf O O Hf O Hf O Hf O Hf O Hf O O Hf O Hf O O Hf O O O O O O O Hf Hf O La La O O O La O La La La La O O O O O O La La O O La O La O La O O O", "tags": "101011000000111100101101001100010011001110100001010111001011010010110110211222221212112212212221212111111112222111222112211211122212121221211211111111111111111111111111111111", "positions_angstrom": [[9.891, 8.124, 11.659], [6.463, 9.793, 5.223], [8.81, 8.376, 14.149], [7.145, 3.904, 5.604], [10.109, 3.735, 14.117], [9.393, 0.791, 9.011], [5.062, 9.721, 6.061], [4.737, 3.018, 6.147], [2.286, 0.317, 6.141], [1.471, 7.931, 7.41], [6.609, 5.971, 8.496], [3.157, 4.156, 7.877], [3.92, 2.124, 12.622], [9.918, 7.658, 13.227], [1.64, 8.184, 9.011], [8.099, 5.167, 15.329], [5.326, 6.929, 8.122], [5.747, 4.28, 6.339], [4.04, 8.032, 10.312], [3.699, 2.698, 7.337], [0.098, 9.529, 11.256], [4.879, 4.762, 11.435], [3.79, 0.089, 5.505], [3.331, 4.901, 11.788], [8.681, 3.822, 6.172], [6.807, 9.943, 8.49], [10.065, 10.041, 9.794], [3.189, 10.424, 9.567], [4.597, 8.189, 5.951], [6.177, 4.528, 7.89], [0.676, 4.201, 8.516], [3.591, 1.475, 9.779], [8.748, 3.639, 7.792], [8.982, 10.395, 5.284], [9.52, 6.061, 13.214], [6.52, 6.376, 10.082], [1.889, 9.407, 6.852], [8.011, 6.479, 7.776], [9.796, 2.187, 9.711], [7.723, 0.701, 9.026], [2.14, 4.012, 9.174], [4.516, 2.015, 8.556], [10.514, 10.372, 18.3], [9.978, 0.842, 7.5], [9.97, 1.032, 5.884], [5.452, 10.163, 7.6], [8.366, 7.775, 5.461], [2.299, 2.471, 9.76], [2.732, 6.909, 7.157], [10.373, 10.633, 12.361], [0.962, 0.732, 5.277], [5.204, 2.472, 13.494], [4.512, 1.79, 11.086], [2.713, 8.913, 9.992], [9.45, 2.54, 5.525], [2.49, 1.681, 7.014], [5.203, 9.642, 18.01], [7.912, 9.303, 5.802], [5.686, 7.803, 10.578], [6.43, 9.028, 9.766], [9.066, 6.73, 6.516], [8.87, 4.736, 13.947], [4.341, 6.862, 6.812], [4.889, 5.607, 5.907], [1.195, 6.508, 17.182], [9.337, 5.275, 5.834], [9.67, 3.726, 9.119], [5.859, 7.88, 12.159], [0.046, 7.358, 6.846], [2.452, 5.02, 10.389], [8.769, 4.491, 10.185], [7.828, 9.237, 7.436], [9.55, 10.157, 24.232], [4.148, 6.708, 22.152], [3.662, 3.121, 22.055], [0.162, 1.407, 23.953], [6.881, 8.406, 25.323], [5.73, 3.157, 25.762], [4.29, 3.155, 24.243], [2.922, 10.148, 25.705], [8.999, 10.184, 21.924], [0.478, 6.657, 25.768], [1.156, 1.684, 20.495], [5.73, 6.66, 25.762], [5.007, 8.708, 15.137], [7.269, 3.651, 17.715], [6.882, 4.908, 25.328], [2.92, 6.652, 25.716], [4.105, 10.144, 21.996], [0.163, 4.905, 23.956], [9.547, 3.157, 24.235], [2.652, 8.443, 21.611], [2.884, 1.405, 23.757], [5.41, 4.905, 23.946], [2.921, 3.147, 25.721], [1.518, 10.142, 21.83], [9.548, 6.657, 24.231], [3.768, 1.172, 19.8], [0.478, 3.154, 25.772], [6.102, 6.407, 18.615], [9.381, 3.157, 22.083], [3.925, 8.269, 19.99], [9.11, 1.597, 19.941], [5.057, 10.099, 19.946], [5.356, 6.849, 20.385], [4.218, 5.127, 20.088], [0.05, 10.104, 20.22], [5.411, 8.403, 23.937], [4.293, 6.653, 24.242], [2.888, 8.393, 23.757], [8.169, 3.161, 25.7], [8.064, 8.259, 21.625], [5.316, 5.746, 15.555], [1.661, 6.686, 21.895], [1.63, 8.402, 25.342], [1.628, 4.902, 25.348], [8.138, 4.907, 23.743], [6.861, 3.345, 21.316], [0.216, 6.649, 20.466], [8.137, 1.411, 23.743], [6.878, 1.408, 25.326], [7.482, 8.195, 16.56], [2.791, 1.286, 21.575], [8.169, 10.158, 25.693], [2.947, 5.009, 21.628], [0.247, 3.03, 18.068], [7.937, 1.583, 21.517], [2.885, 4.895, 23.764], [0.479, 10.155, 25.769], [4.295, 10.153, 24.234], [6.498, 0.949, 20.287], [1.63, 1.403, 25.344], [1.232, 8.408, 20.123], [0.166, 8.408, 23.948], [8.101, 4.818, 21.672], [5.73, 10.157, 25.756], [8.17, 6.661, 25.695], [1.931, 7.952, 17.055], [8.14, 8.405, 23.741], [6.387, 8.738, 20.737], [9.392, 6.622, 22.128], [5.408, 1.407, 23.941], [-0.012, 3.228, 19.964], [6.248, 9.685, 16.37], [2.416, 5.478, 16.863], [8.852, 1.681, 17.402], [5.425, 3.154, 19.198], [3.026, 0.844, 12.984], [0.888, 7.931, 13.891], [6.919, 6.431, 21.573], [1.606, 5.056, 14.564], [1.965, 10.319, 15.299], [6.718, 7.113, 14.159], [2.244, 1.765, 17.075], [4.28, 7.006, 17.073], [0.732, 1.611, 13.825], [7.593, 4.202, 13.109], [1.284, 4.624, 20.603], [9.152, 4.971, 19.985], [4.417, 2.729, 17.247], [2.915, 6.016, 12.863], [2.875, 3.429, 12.499], [8.279, 5.869, 17.549], [6.761, 3.654, 11.119], [10.04, 0.942, 15.695], [6.918, 1.006, 16.169], [0.03, 9.159, 16.002], [0.023, 6.363, 16.068], [5.92, 3.401, 15.536], [0.334, 6.28, 18.526], [2.972, 9.098, 13.684], [1.757, 9.172, 11.296], [9.271, 8.265, 20.087], [2.102, 2.923, 15.276]]}, "run_times": ["melt and quench of 2 cells with the learned potential PET-MAD, 64 runs (174 atoms): 2,395 to 6,739 s each on 4 vCPUs (AMD EPYC, Intel Xeon).", "r²SCAN relaxation, 128 runs (174 atoms): 139 to 1,175 s each on 16 vCPUs (AMD EPYC, Intel Xeon).", "HSE06 single point, 4 runs (174 atoms): 492 to 1,382 s each on 16 vCPUs (AMD EPYC, Intel Xeon)."]}